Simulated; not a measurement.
{"material": "amorphous In₉₃Zn₇ oxide", "nominal_atomic_percent": {"In": 37.73, "O": 59.43, "Zn": 2.84}, "how_its_cells_were_made": "The learned potential PET-MAD-S 1.6 cooled 6 melts of about 101 atoms (starting temperature 3300 to 3500 K) at 75 to 220 K/ps, with its pressure corrected to DFT's, to 45% of their starting temperature, and then to 300 K in a few ps. VASP, in r²SCAN+rVV10 without spin, then relaxed each glass's atoms and volume at 0 K. Springs kept the hot anions from pairing. So fast a quench leaves more disorder than a real glass has, and the composition may really crystallise or unmix.", "cell": "Number 2 of 6. One cell's values scatter about the glass's.", "atoms_in_the_cell": {"In": 38, "O": 60, "Zn": 3}, "structure": {"method": "A learned potential's quench, last relaxed in r²SCAN+rVV10 by our DFT code.", "cubic_cell_side_angstrom": 11.033, "positions_angstrom": {"In": [[0.98, 2.29, 10.82], [2.22, 6.06, 3.56], [7.01, 5.15, 1.12], [5.61, 6.52, 3.92], [10.13, 6.4, 4.1], [8.24, 9.23, 4.32], [7.02, 0.48, 8.99], [6.24, 3.97, 8.93], [0.71, 0.97, 7.56], [8.21, 3.98, 3.89], [9.64, 10.92, 10.75], [3.36, 0.42, 1.3], [9.66, 5.49, 10.16], [4.45, 3.19, 3.13], [3.74, 3.85, 10.87], [6.06, 0.56, 4.09], [2.98, 0.63, 5.44], [2.5, 3.97, 7.24], [6.53, 2.0, 0.72], [1.28, 8.56, 0.54], [5.69, 9.45, 6.47], [9.17, 7.6, 1.42], [10.33, 8.82, 8.31], [9.21, 2.71, 8.78], [4.89, 6.59, 8.12], [4.08, 7.02, 0.54], [9.08, 1.14, 5.4], [0.06, 9.24, 5.15], [3.15, 9.09, 3.42], [7.54, 8.22, 9.68], [5.98, 3.24, 6.08], [2.42, 7.64, 6.36], [10.71, 5.72, 7.08], [7.84, 6.76, 6.62], [3.96, 9.55, 9.35], [6.28, 9.57, 1.16], [3.86, 1.48, 8.73], [0.99, 3.2, 4.4]], "O": [[2.45, 7.55, 2.09], [1.02, 4.76, 5.9], [7.88, 3.21, 1.85], [4.59, 10.25, 4.83], [4.01, 8.47, 7.48], [10.86, 1.32, 9.42], [10.98, 9.42, 10.24], [3.13, 0.18, 10.27], [8.38, 5.85, 2.78], [5.23, 2.51, 10.08], [8.31, 9.26, 0.5], [2.65, 2.39, 1.04], [0.4, 5.09, 3.06], [8.51, 9.97, 8.92], [6.69, 7.84, 5.08], [8.02, 6.61, 0.01], [0.92, 7.29, 4.77], [5.55, 8.42, 10.44], [5.13, 1.37, 2.29], [9.07, 5.3, 5.6], [7.17, 10.27, 2.9], [6.12, 0.14, 10.92], [9.85, 8.29, 3.18], [3.25, 5.87, 7.17], [10.65, 1.09, 1.18], [10.49, 4.39, 8.63], [2.81, 8.06, 10.27], [3.75, 7.25, 4.52], [5.33, 3.93, 1.33], [2.09, 9.63, 5.16], [6.41, 5.21, 7.17], [1.68, 10.16, 1.94], [2.69, 0.2, 7.55], [4.66, 1.98, 4.95], [10.87, 6.81, 0.45], [10.79, 10.28, 6.94], [5.0, 5.51, 9.92], [7.37, 10.66, 5.69], [4.33, 9.64, 1.81], [6.56, 7.94, 7.82], [10.71, 3.88, 0.39], [7.22, 2.35, 7.84], [6.03, 4.5, 4.24], [0.71, 7.46, 7.58], [4.49, 3.19, 7.55], [1.85, 1.31, 3.72], [8.32, 1.49, 10.36], [9.37, 8.07, 5.79], [10.01, 10.77, 4.17], [10.0, 2.05, 6.93], [2.91, 4.18, 3.95], [10.0, 2.74, 3.82], [7.4, 2.24, 4.79], [1.78, 2.26, 6.23], [2.74, 5.35, 0.78], [2.37, 3.09, 9.28], [9.13, 6.98, 8.5], [5.73, 6.82, 1.87], [5.31, 10.83, 8.11], [7.95, 4.18, 10.08]], "Zn": [[9.78, 2.75, 1.75], [0.39, 0.35, 2.83], [0.87, 5.24, 1.14]]}}, "density": {"method": "The volume that VASP's r²SCAN+rVV10 gave after the learned potential's quench.", "known_error": "It was 4% from the measured density (root mean square) in 45 oxide glasses and dense films.", "g_per_cm3": 6.82}, "thermal_conductivity": {"method": "Calculated by the harmonic theory of Allen and Feldman, in r²SCAN+rVV10 without spin, by our plane-wave PAW DFT code. That relaxed the cell's atoms again at its volume, to 0.003 eV/Å, and found its force constants by perturbation theory, at 500 eV and Γ. They were interpolated to 4×4×4 wavevectors, with the long-ranged forces of the Born charges. A mode's diffusivity sums its couplings to the others by the heat flux, and we gave that sum's delta function a Gaussian's standard deviation of 0.98 meV, which is four spacings of the lower half of the modes. The modes have Bose–Einstein statistics, and the structure is frozen at every temperature. Anharmonicity, the long free paths of sound waves, any electrons' heat and a film's interfaces are left out.", "known_error": "It usually reads low, and it failed its check on films. For about 55 bulk oxide glasses at room temperature, it gave a median 0.8 of the measured value, and 0.65 to 1.1 for eight in ten. About a quarter of those were measured as diffusivities, which we multiplied by our own heat capacities. For 19 oxide and nitride films the median was 0.8 too, but that range was 0.5 to 1.6, and it predicted the changes between one laboratory's films no better than assuming none. In–Zn and In–Ga–Zn oxides read 0.45 to 0.75, and no oxide of Hf or Zr could be checked. Other temperatures are nearly unchecked, and the cold values can be much lower still, as Si₃N₄'s was at 100 K.", "at_300_k_w_per_m_k": 0.83, "along_x_y_and_z_at_300_k_w_per_m_k": [0.832, 0.868, 0.792], "by_temperature_w_per_m_k": {"100 K": 0.472, "150 K": 0.618, "200 K": 0.718, "250 K": 0.785, "300 K": 0.83, "400 K": 0.884, "500 K": 0.912, "600 K": 0.929}}, "dielectric_response": {"method": "Perturbation theory in r²SCAN+rVV10 by our DFT code, on a shifted 2×2×2 mesh, with the ions' part from the harmonic modes at Γ. One soft mode can dominate that part in a cell.", "known_error": "These weren't themselves checked against measurements. In 356 oxide cells both constants were a median 2% above those of a method in VASP, whose static constant erred by about 25% against measured oxides. That one was 1.6 to 1.8 times too high for five of nine films with much La or Zr, and only 0.4 to 0.6 of the four highest measured constants, those of Nb₂O₅, SrTa₂O₆, LaLuO₃ and a bismuth borate.", "electronic_dielectric_constant": 4.58, "static_dielectric_constant": 17.7, "mean_born_charges_e": {"In": 3.25, "O": -2.17, "Zn": 2.16}}, "notes_on_the_results": {"remarks": ["3 of the 6 melts showed Bragg peaks at first, and ended amorphous only when cooled again, faster."]}, "run_times": ["r²SCAN+rVV10 relaxation, perturbation theory with a field and Allen–Feldman sums in our DFT code (101 atoms): 678 s on 16 vCPUs (AMD EPYC)."]}